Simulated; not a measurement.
{"property": "capture of carriers at a defect's level", "host": "silicon", "formula": "Si", "space_group": "Fd-3m", "defect": "In on a site of Si next to an interstitial O", "symbol": "In_Si–O_i", "level": "(+1/0)", "series": ["Capture at the levels of In_Si–O_i in silicon", "Capture at the (+1/0) level of In_Si in silicon, alone and with a neighbouring defect", "Capture at the (+1/0) level of O_i in silicon, alone and with a neighbouring defect"], "method": "Every value is calculated by DFT, and not measured, in our plane-wave PAW DFT code. Each is under its method's name: the screened hybrid HSE06; DD-r²SCAN, which is r²SCAN with a share of 1/ε∞ = 0.089 of unscreened exact exchange; the middle-range hybrid HISS; or plain r²SCAN, whose gap is too narrow. The cell has 216 sites, on r²SCAN's lattice, with a shifted 2×2×2 k-mesh and smooth cutoffs centred on 510 eV (HSE06 and HISS) and 540 eV (DD-r²SCAN and r²SCAN). Each charge's start came from a search of many sites, shapes and spins in r²SCAN and HSE06, on an earlier build. HSE06 relaxed those starts. To find two states that a downhill path joins, one charge's structure is then given the other charge and relaxed. Each method relaxed both states at those spins, and followed each along the line through the minima, with closed shells kept unpolarised. Lower electronic states were searched for at both minima's structures, and not at the other points. The points take a looser SCF tolerance than the default, which moved a test's energy by under 0.2 meV. Where the carrier leaves its orbital on the defect, the difference of the two curves is extended as a straight line. Levels have Kumagai and Oba's correction (Phys. Rev. B 89, 195205), and count from that method's own band edges. Cross-sections follow Alkauskas, Yan and Van de Walle (Phys. Rev. B 90, 075202), on each method's anharmonic curves. All take HSE06's electron–phonon coupling with the bands within 26 meV of the edge, uncorrected for the cell's charge, and a point charge's Sommerfeld factor at HSE06's harmonic mean mass. That analysis is by our own code. There is no spin–orbit coupling, dispersion term, vibrational entropy or narrowing of the gap by vibrations.", "lab_check": {"result": "This kind missed most of the marks that were set before it was compared with measurements. Only its levels passed. The figures are HSE06's, mostly for Si, Ge and GaN, and no gate oxide or silicon nitride was checked.", "levels": "Passed in HSE06 and DD-r²SCAN, and missed in the other two. 55 of 57 were found, and missed by 0.13 eV on average (10% of the gap), and by up to 0.67. DD-r²SCAN's missed by 0.13, HISS's by 0.18 and r²SCAN's by 0.28. Differences within a host missed by 0.14 eV, which is 90% of their mean size, though those over 0.2 eV had the right sign in 93% of pairs. The only three in oxides (Ga₂O₃ and ZnO) were all about 0.4 eV too shallow (34 to 71% of their depth). HSE06's gaps of GaN and AlN are 8% too narrow, and the other hybrids' 5 to 16% too wide. Oxides' gaps may be further off.", "relaxation_energies": "Missed. 20 were too large by 0.17 eV on average (53% of the measured mean), as an offset and not a factor, and the other hybrids' were larger still. In GaN about 0.07 eV of that comes from how the measured ones are defined. Changes within a host were good to 28%, and those over 0.1 eV had the right sign in 96% of pairs. Ten phonon energies were 37% too low, largely as they leave out the ions beyond the cell.", "light": "Missed. All 16 energies were too low, by 0.45 eV on average (17%; DD-r²SCAN's missed by 12% and HISS's by 11%) and by up to 1.3 in ZnO, though changes over 0.2 eV within a host all had the right sign. Ten widths in GaN were within 11% on average, but their order was unreliable.", "cross_sections": "Missed badly. 30 of 44 got a value. The 16 that release under three times their relaxation energy were off by a median factor of 10, and by up to 10⁵. The other 14 were off by a median factor of about 6,000, and by up to 10¹⁰ or more, nearly all too low, as were all 7 at attractive centres.", "barriers": "Missed. The cross-sections' own had a value for only 11, which missed by 0.02 eV on average, or as much as their size. Of the 16 classical barriers on the curves, 8 were under 0.1 eV, and the rest were 0.12 to 2.3 eV. So a high barrier or a small cross-section here doesn't show that the real capture is slow."}, "known_error": "A random sample, of 69 levels of 25 defects, was repeated in HSE06 in a cell about twice as large, at one k-point. In gaps over 2 eV the levels moved by 0.3% of the gap on average, the relaxation energies by 1.5% of their mean and the barriers by 5% of theirs. In narrower gaps those were 1.3%, 7% and 27%, the last mostly in a few cases. Cross-sections typically moved under twofold, but at worst by over 10⁵ (in Ge). By the later, fuller set of those repeats, about one in nine distances between the minima, and one in seven Huang–Rhys factors, moved by 10% or more. Searching 26 crossings in all coordinates changed their barriers by about 20% of their mean, and lowered 5 by over 0.1 eV. In a small cell, VASP's HSE06 repeated 172 sums of the two relaxation energies to 0.3% of their mean in the wider gaps, and to 0.5% in the narrower. In one more it ended in another electronic state, and was 55% higher. A barrier that rests on an extended curve is rough. Searching 61 defects again, with three times the random moves, found a lower state at 7 of their 183 stable charges (4%).", "definitions": "Q is the mass-weighted distance along the straight line from the higher charge's minimum (x = 0) to the lower's (x = 1). A charge's relaxation energy is its energy at the other's structure above its own minimum. Its phonon energy is from the cell's curvature along Q about that minimum, and its Huang–Rhys factor counts the phonons in its relaxation. A barrier on the curves is the least classical energy at which the two states meet, with the carrier at its band's edge. Tunnelling or a crossing off the line can make a real activation energy far lower, and a repulsive centre's field adds to it. Marcus's is (released − λ)²/4λ, for the mean relaxation energy λ, where the two are within twofold. A capture is inverted if it releases more than the final charge's relaxation energy. Light's energies are vertical ones, between the level and that band's edge. They're given where they lie in the gap and both charges keep the carrier on the defect, and don't show that it glows. A width is at half height, for a Gaussian. It takes one vibration along the line for all those in the cell, and so is narrower than they would give wherever soft and stiff ones both take part. A cross-section is for direct capture by many phonons alone, into one final structure, and is the coefficient over √(3kT/m), with the density-of-states mass. It leaves out capture through excited or hydrogen-like states, other vibrations, Auger capture and light, so a real one can be far larger. The carrier is taken to be in its band, though many oxides trap holes by themselves. A host's atom between the sites, with an empty site beside it, has sometimes just swung aside by about 1 Å, with its bonds whole. A small v is a vacancy.", "notes_with_values_in_HSE06_unless_they_name_another_method": ["Some of these results are doubtful; see the notes after them."], "band_gap_eV": {"HSE06": 1.14, "DD-r²SCAN": 1.15, "HISS": 1.42, "r²SCAN": 0.77}, "level_above_valence_band_eV": {"HSE06": 0.11, "DD-r²SCAN": 0.06, "HISS": 0.19, "r²SCAN": -0.08}, "distance_between_the_minima_u½Å": {"HSE06": 3.29, "DD-r²SCAN": 3.01, "HISS": 3.24, "r²SCAN": 2.61}, "longest_move_of_an_atom_Å": {"HSE06": 0.26, "DD-r²SCAN": 0.24, "HISS": 0.27, "r²SCAN": 0.21}, "states": [{"charge": 1, "net_spin_μB": 0, "structure_in_HSE06": "One O lies between the sites, with 2 Si at 1.63 to 1.69 Å. One In lies on a 4-fold site of Si, with 4 Si at 2.49 to 2.87 Å and 1 O at 2.63 Å. Those two atoms are 2.63 Å apart. Of the host's other atoms, these have drawn apart: Si–Si from 2.36 to 3.10 Å.", "relaxation_energy_eV": {"HSE06": 0.24, "DD-r²SCAN": 0.18, "HISS": 0.31, "r²SCAN": 0.1}, "phonon_energy_meV": {"HSE06": 15, "DD-r²SCAN": 15, "HISS": 17, "r²SCAN": 13}, "Huang_Rhys_factor": {"HSE06": 16.0, "DD-r²SCAN": 12.0, "HISS": 18.0, "r²SCAN": 7.7}}, {"charge": 0, "net_spin_μB": 1, "structure_in_HSE06": "One O lies between the sites, with 2 Si at 1.62 to 1.63 Å. One In lies on a 4-fold site of Si, with 4 Si at 2.51 to 2.65 Å and 1 O at 2.93 Å. Those two atoms are 2.93 Å apart. Of the host's other atoms, these have drawn apart: Si–Si from 2.36 to 3.18 Å.", "relaxation_energy_eV": {"HSE06": 0.33, "DD-r²SCAN": 0.29, "HISS": 0.39, "r²SCAN": 0.22}, "phonon_energy_meV": {"HSE06": 18, "DD-r²SCAN": 18, "HISS": 21, "r²SCAN": 17}, "Huang_Rhys_factor": {"HSE06": 18.0, "DD-r²SCAN": 16.0, "HISS": 19.0, "r²SCAN": 12.0}}], "electron_capture": {"reaction": "In_Si–O_i(+1) + e⁻ → In_Si–O_i(0)", "centre": "attractive", "energy_released_eV": {"HSE06": 1.03, "DD-r²SCAN": 1.09, "HISS": 1.23, "r²SCAN": 0.86}, "barrier_on_the_curves_eV": {"HSE06": "not found, as the level stops moving", "DD-r²SCAN": "not found, as the level stops moving", "HISS": "not found, as the level stops moving", "r²SCAN": "not found, as the level stops moving"}, "Marcus's_barrier_eV": {"HSE06": 0.48, "DD-r²SCAN": 0.77, "HISS": 0.55}, "emitted_light_eV": {"HSE06": 0.69, "DD-r²SCAN": 0.8, "HISS": 0.83, "r²SCAN": 0.64}, "its_width_at_0_K_eV": {"HSE06": 0.15, "DD-r²SCAN": 0.15, "HISS": 0.16, "r²SCAN": 0.15}, "no_cross_section": "The curves give none."}, "hole_capture": {"reaction": "In_Si–O_i(0) + h⁺ → In_Si–O_i(+1)", "centre": "neutral", "energy_released_eV": {"HSE06": 0.11, "DD-r²SCAN": 0.06, "HISS": 0.19, "r²SCAN": -0.08}, "barrier_on_the_curves_eV": {"HSE06": 0.03, "DD-r²SCAN": 0.03, "HISS": 0.02, "r²SCAN": 0.1}, "Marcus's_barrier_eV": {"HSE06": 0.03, "DD-r²SCAN": 0.03, "HISS": 0.02}, "absorbed_light_that_frees_the_carrier_eV": {"HSE06": 0.45, "DD-r²SCAN": 0.35, "HISS": 0.59, "r²SCAN": 0.13}, "direct_multiphonon_cross_section_at_300_K_cm²": {"HSE06": 9.3e-15, "DD-r²SCAN": 5.9e-15, "HISS": 1.4e-14, "r²SCAN": 8.4e-17}, "its_range_among_the_hybrids_in_decades": 0.4, "in_HSE06": {"coupling_eV_per_u½Å": 0.019, "coupling_taken_at": "In_Si–O_i(+1)", "Sommerfeld_factor_at_300_K": 1.0, "coefficient_at_300_K_cm³_per_s": 1.4e-07, "cross_section_cm²": {"150 K": 7.8e-15, "450 K": 8.4e-15}, "its_activation_energy_near_300_K_eV": 0.0}}, "agreement_between_methods": {"the_level_lies": {"in the gap's lower half": "HSE06, DD-r²SCAN and HISS", "outside the gap": "r²SCAN"}, "the_electron's_capture_is": {"inverted": "HSE06, DD-r²SCAN, HISS and r²SCAN"}, "the_hole's_capture_is": {"not inverted": "HSE06, DD-r²SCAN, HISS and r²SCAN"}, "range_of_λ_among_the_hybrids_as_percent_of_its_mean": 40}, "atoms_in_HSE06": {"orbital_that_takes_the_carrier": "By Löwdin's projections at x = 0.5 and one k-point, which can make like atoms differ, it has 28% on Si1 (mostly p), 12% on Si5 (mostly p) and 12% on In1 (mostly p), and 10% on the half of the atoms that is furthest from the defect.", "bonds_and_near_distances_that_change_most_Å_from_+1_to_0": ["Si1–In1 2.867 → 2.649", "Si5–Si7 2.420 → 2.350", "Si5–In1 2.594 → 2.525", "Si2–O1 1.688 → 1.631", "Si8–Si7 2.391 → 2.352", "Si6–Si2 2.378 → 2.349"], "columns": "atom | place at x = 0, in Å from the defect's middle | move to x = 1, in Å | moments at x = 0 and 1, in μB", "nearest_atoms": ["In1 | 0.90 -0.90 -0.35 | 0.06 -0.06 0.17 | 0.00 0.17", "O1 | -0.90 0.90 0.35 | -0.18 0.18 0.06 | 0.00 0.06", "Si1 | -0.42 0.42 1.83 | 0.05 -0.05 -0.14 | 0.00 0.24", "Si2 | -1.98 1.98 -0.34 | -0.11 0.11 -0.01 | 0.00 0.01", "Si3 | 2.30 0.74 -1.60 | -0.05 -0.04 0.04 | 0.00 0.01", "Si4 | -0.74 -2.30 -1.60 | 0.04 0.05 0.04 | 0.00 0.01", "Si5 | 2.17 -2.17 1.51 | 0.14 -0.14 -0.04 | 0.00 0.12", "Si6 | -3.25 3.25 1.23 | -0.07 0.07 0.00 | 0.00 0.01", "Si7 | 3.45 -3.45 -0.08 | 0.09 -0.09 0.00 | 0.00 0.05", "Si8 | 4.85 -4.85 1.27 | 0.06 -0.06 0.00 | 0.00 0.03"]}, "curves_in_HSE06": {"columns": "x | Q in u½Å | the cell's energy in eV above its own minimum, of In_Si–O_i(+1) | of In_Si–O_i(0). Brackets mark a point that the curve leaves out, as one charge's electrons are changing their state there or before it, and a dash one that wasn't obtained.", "points": ["-2.32 | -7.64 | 2.618 | –", "-1.78 | -5.87 | 1.424 | –", "-1.26 | -4.13 | 0.640 | (1.269)", "-0.72 | -2.36 | 0.185 | (0.804)", "0.00 | 0.00 | 0.000 | 0.335", "0.25 | 0.82 | 0.017 | 0.201", "0.50 | 1.64 | 0.066 | 0.095", "0.75 | 2.47 | 0.141 | 0.025", "1.00 | 3.29 | 0.239 | 0.000", "1.60 | 5.25 | (0.555) | 0.171", "2.10 | 6.90 | (0.896) | 0.591", "2.89 | 9.50 | – | 1.712", "3.27 | 10.74 | – | 2.596"]}, "host_crystal": {"primitive_cell_Å": ["0.0000 2.7221 -2.7221", "-2.7221 -2.7221 0.0000", "0.0000 2.7221 2.7221"], "supercell_matrix": [[-3, -6, -3], [-3, 0, 3], [-3, 0, -3]], "nearest_image_Å": 16.3, "means_over_directions_in_HSE06": {"optical_permittivity": 11.22, "static_permittivity": 11.2}, "masses_of_one_band_and_valley_in_HSE06": {"electron": {"density_of_states": 0.32, "harmonic_mean": 0.26}, "hole": {"density_of_states": 0.57, "harmonic_mean": 0.22}}}, "notes_on_the_results": {"notes_with_values_in_HSE06_unless_they_name_another_method": ["In HSE06, DD-r²SCAN, HISS and r²SCAN the level stops moving along the line before it reaches the conduction band. An excited state, which an extended curve may follow, or other motions could still take it there, so this doesn't show that electrons are captured slowly.", "In r²SCAN the level lies outside the gap, so one of the two charges would give up its carrier to a band."]}, "run_times": ["HSE06 relaxation and search for lower electronic states in our DFT code, 3 runs (217 atoms): 49 to 68 s each on one H100.", "HSE06 in our DFT code: both charges' relaxations, the points of both curves, and the searches for lower electronic states (217 atoms): 605 s on one H100.", "HSE06 relaxation of the perfect supercell, and band edges in the primitive cell, in our DFT code (216 atoms): 22 s on one H200.", "HSE06 electron–phonon couplings with the band edges in our DFT code (217 atoms): 605 s on one H100.", "DD-r²SCAN in our DFT code: both charges' relaxations, the points of both curves, and the searches for lower electronic states (217 atoms): 1,063 s on one H100.", "DD-r²SCAN relaxation of the perfect supercell, and band edges in the primitive cell, in our DFT code (216 atoms): 25 s on one H200.", "HISS in our DFT code: both charges' relaxations, the points of both curves, and the searches for lower electronic states (217 atoms): 676 s on one H100.", "HISS relaxation of the perfect supercell, and band edges in the primitive cell, in our DFT code (216 atoms): 36 s on one H200.", "r²SCAN in our DFT code: both charges' relaxations, the points of both curves, and the searches for lower electronic states (217 atoms): 4,823 s on 32 vCPUs (AMD EPYC 9755).", "r²SCAN relaxation of the perfect supercell, and band edges in the primitive cell, in our DFT code (216 atoms): 52 s on 32 vCPUs (AMD EPYC)."]}